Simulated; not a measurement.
{"formula": "Rb2CoF6", "space_group": "Fm-3m", "property": "phonon spectrum", "method": {"name": "harmonic phonons by finite displacements in r²SCAN+U", "program": "The DFT code for the forces and phonopy 4.13 for the interpolation, with our own scripts for the force constants and sums", "known_error": "In our tests of r²SCAN on magnetic insulators, mostly with a U, the highest optical frequency at Γ, without any longitudinal shift, was typically 1% from the measured one and at worst 35% (17 crystals), and the entropy, which lacks the spins' part, up to 22% too low (4)."}, "notes": ["The force constants are from frozen waves at 4 distinct wavevectors, on a superlattice that is at least 11 Å across.", "Its magnetic state has less symmetry than its space group, as has any distortion that comes with it, which can split modes, and where it makes two kinds of one named point, the softer is listed.", "The LO–TO splitting is from Born charges and ε∞ found by perturbation theory with PBEsol+U, on the crystal as relaxed in PBEsol+U, with a U of 3.32 eV on Co, so the longitudinal modes and the highest frequency are less sure than the rest.", "The optical frequencies at Γ are without the shift of the longitudinal modes.", "The sums over the modes are given whether or not the crystal survives to each temperature, and leave out anharmonicity, thermal expansion and the spins' part.", "An instability between the calculated wavevectors could be missed, as could a weak one to a uniform strain.", "The Debye temperature is that of a Debye spectrum with the same mean frequency, and can lie far from the usual one, which rests on the sound waves.", "The dispersion's lines are in the reciprocal axes of the conventional cell, and run from Γ up to the wave that doubles the primitive cell. A point with * is interpolated, which is least sure for the lowest branches, and can make a real mode imaginary. At ζ = 0 the longitudinal modes have their shift for that direction. The moments make some equivalent directions unlike. Each line is only one of those, and its indices don't say which.", "The remaining notes are on the crystal's structure and ground state.", "In our tests on five chlorides and bromides, the gap in r²SCAN with a U was up to 1.5 eV too narrow. We have tested no fluoride, whose gap may be several eV too narrow.", "r²SCAN+U can choose the wrong magnetic order, or give one to a crystal that really has none.", "With a U, an order of the d orbitals can distort a crystal far more than it really does."], "caution": "Some of these results are doubtful; see the notes after them.", "values": {"has_imaginary_modes": false, "highest_frequency_cm-1": 675, "optical_frequencies_at_gamma_cm-1": [85, 85, 85, 91, 91, 91, 102, 102, 103, 233, 233, 270, 299, 301, 301, 333, 347, 347, 469, 469, 575, 619, 641, 641], "highest_longitudinal_frequency_at_gamma_cm-1": 675, "frequencies_at_zone_boundary_cm-1": {"L": [40, 40, 74, 74, 83, 94, 96, 98, 102, 102, 102, 102, 236, 236, 270, 300, 300, 309, 341, 346, 346, 474, 474, 575, 635, 635, 655], "X": [60, 60, 63, 63, 69, 94, 96, 102, 102, 104, 104, 106, 235, 236, 272, 297, 298, 311, 336, 347, 351, 467, 491, 575, 624, 642, 653]}, "dispersion_cm-1": {"(ζ, 0, 0)": {"ζ = 0": [0, 0, 0, 85, 85, 85, 91, 91, 91, 103, 103, 139, 233, 233, 270, 299, 301, 301, 334, 347, 349, 469, 469, 575, 624, 641, 670], "ζ = 1/2*": [33, 33, 60, 77, 78, 80, 92, 95, 95, 105, 106, 127, 234, 234, 271, 298, 300, 306, 335, 347, 351, 468, 481, 575, 624, 641, 661], "ζ = 1": [60, 60, 63, 63, 69, 94, 96, 102, 102, 104, 104, 106, 235, 236, 272, 297, 298, 311, 336, 347, 351, 467, 491, 575, 624, 642, 653]}, "(ζ, ζ, 0)": {"ζ = 0": [0, 0, 0, 85, 85, 85, 91, 91, 91, 103, 103, 139, 233, 233, 270, 299, 301, 301, 336, 347, 348, 469, 469, 575, 630, 641, 664], "ζ = 1/2*": [42, 49, 70, 73, 74, 89, 93, 97, 100, 101, 107, 113, 234, 236, 271, 300, 302, 305, 338, 346, 350, 474, 475, 575, 633, 635, 657], "ζ = 1": [60, 60, 63, 63, 69, 94, 96, 102, 102, 104, 104, 106, 235, 236, 272, 297, 298, 311, 336, 347, 351, 467, 491, 575, 624, 642, 653]}, "(ζ, ζ, ζ)": {"ζ = 0": [0, 0, 0, 85, 85, 85, 91, 91, 91, 103, 103, 139, 233, 233, 270, 299, 301, 301, 333, 347, 350, 469, 469, 575, 621, 641, 673], "ζ = 1/4*": [26, 26, 55, 80, 80, 84, 93, 94, 94, 104, 105, 126, 233, 235, 271, 299, 300, 306, 333, 347, 351, 472, 472, 575, 618, 638, 673], "ζ = 1/2": [41, 41, 73, 73, 84, 94, 96, 98, 101, 102, 102, 103, 233, 236, 273, 298, 299, 311, 333, 346, 353, 474, 474, 575, 615, 635, 673]}}, "density_of_states": {"bin_width_cm-1": 40, "percent_of_modes": [2, 15, 26, 1, 0, 7, 4, 11, 11, 0, 0, 6, 2, 0, 4, 6, 6]}, "mean_frequency_cm-1": 264, "mean_frequency_by_element_cm-1": {"Rb": 81, "Co": 384, "F": 305}, "debye_temperature_of_the_mean_frequency_K": 507, "widest_gap_cm-1": 114, "branch_groups": [{"branches": 12, "range_cm-1": [0, 139], "kinetic_energy_percent": {"Rb": 50, "F": 41}}, {"branches": 2, "range_cm-1": [233, 237], "kinetic_energy_percent": {"F": 100}}, {"branches": 1, "range_cm-1": [270, 273], "kinetic_energy_percent": {"F": 100}}, {"branches": 3, "range_cm-1": [297, 311], "kinetic_energy_percent": {"F": 100}}, {"branches": 3, "range_cm-1": [333, 353], "kinetic_energy_percent": {"F": 82, "Co": 17}}, {"branches": 2, "range_cm-1": [467, 491], "kinetic_energy_percent": {"F": 100}}, {"branches": 1, "range_cm-1": [575, 575], "kinetic_energy_percent": {"F": 100}}, {"branches": 3, "range_cm-1": [615, 675], "kinetic_energy_percent": {"F": 54, "Co": 46}}], "zero_point_energy_meV_per_atom": 49.2, "vibrational_free_energy_meV_per_atom": {"50 K": 48, "100 K": 44, "200 K": 27, "298 K": 1, "600 K": -117, "1000 K": -332}, "vibrational_entropy_J_per_K_mol_atoms": {"50 K": 4.3, "100 K": 11.0, "200 K": 21.4, "298 K": 29.3, "600 K": 45.1, "1000 K": 57.4}, "isochoric_heat_capacity_J_per_K_mol_atoms": {"50 K": 7.1, "100 K": 12.2, "200 K": 18.1, "298 K": 21.0, "600 K": 23.7, "1000 K": 24.5}, "isochoric_specific_heat_at_298_K_J_per_g_K": 0.549, "mean_on_site_force_constant_N_per_m": {"Rb": 37, "Co": 737, "F": 139}, "rms_displacement_along_one_axis_at_298_K_Å": {"Rb": 0.144, "Co": 0.123, "F": 0.155}, "rms_displacement_along_one_axis_at_0_K_Å": {"Rb": 0.052, "Co": 0.044, "F": 0.07}}, "structure": {"cell": {"a": 8.422}, "sites": [["Rb", "8c", 0.25, 0.25, 0.25], ["Co", "4a", 0, 0, 0], ["F", "24e", 0.2125, 0, 0]], "relaxed_in": "r²SCAN+U (U = 2.3 eV on Co)", "starting_structure": "a calculated one from the Materials Project"}, "ground_state": {"method": "r²SCAN+U", "program": "dft", "energy_above_hull_meV_per_atom": 0, "magnetic_order": "ferromagnetic", "kind_of_order_is_decided_in_this_method": false}, "notes_on_the_results": {"notes": ["Those differ slightly, which adds to the error of any difference between the runs, and can by itself fail a check.", "The zone's boundary is listed only where a wave doubles the cell. The softest mode there has 45% of its kinetic energy on Rb, 35% on F and 20% on Co, and moves the atoms mostly across the wavevector.", "The forces are those of its calculated ferromagnetic order at 0 K.", "Its d or f orbitals are ordered, and how its modes split depends on which of their states the search found.", "The remaining notes are on the crystal's structure and ground state.", "The crystal's relaxation began in space group I4/mmm with 9 atoms in the primitive cell, and ended within 0.03 Å of the higher symmetry of space group Fm-3m.", "The magnetic order is undecided, since the lowest states are too close to rank with confidence."]}, "run_times": {"this_property": ["r²SCAN+U single point (9 atoms, 6×6×6 k-mesh, spin-polarised): 20 s on 4 vCPUs (AMD EPYC).", "r²SCAN+U single point, 30 runs (spin-polarised): from 17 s (9 atoms, 6×6×6 k-mesh) to 47 s (18 atoms, 108 k-points) on 16 vCPUs (AMD EPYC), summing to 18 min.", "PBEsol+U single point (9 atoms, 4×4×4 k-mesh, spin-polarised): 6 s on 4 vCPUs (AMD EPYC).", "PBEsol+U search for the lowest filling of the orbitals, 2 runs (9 atoms, 16 k-points, spin-polarised, light settings): 4 to 35 s each on 4 vCPUs (AMD EPYC).", "PBEsol+U single point, 5 runs (9 atoms, spin-polarised): from 7 s (48 k-points, light settings) to 11 s (4×4×4 k-mesh) on 4 vCPUs (AMD EPYC), summing to 47 s.", "PBEsol+U relaxation (9 atoms, 4×4×4 k-mesh, spin-polarised, 6 steps): 23 s on 4 vCPUs (AMD EPYC).", "PBEsol+U relaxation (9 atoms, 294 k-points, spin-polarised, 2 steps): 13 s on 16 vCPUs (AMD EPYC).", "PBEsol+U single point with band energies, 2 runs (9 atoms, 294 k-points, spin-polarised): 10 s (bands at 58 k-points) and 32 s (bands at 136 k-points) on 16 vCPUs (AMD EPYC).", "PBEsol+U DFPT permittivity and Born charges with their ground state (9 atoms, 105 k-points, further k-points of its own for the field's response, spin-polarised): 95 s on 16 vCPUs (AMD EPYC).", "phonopy, phonon spectrum and thermal properties from given force constants (9 atoms): 2 s on 4 vCPUs (AMD EPYC).", "phonopy, phonon density of states from given force constants (9 atoms): 2 s on 4 vCPUs (AMD EPYC).", "phonopy, phonon dispersion from given force constants (9 atoms): 1 s on 4 vCPUs (AMD EPYC).", "Together these used 5.6 vCPU-hours."]}}